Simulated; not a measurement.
{"formula": "Eu2GeSe4", "space_group": "P2_1", "property": "band gap", "method": {"name": "HSE06, without phonons or spin–orbit coupling", "program": "our DFT code", "known_error": "In our tests on three rock-salt chalcogenides of divalent europium, HSE06's gap was 1 to 1.5 eV narrower than the measured one, and we have no test on its other compounds."}, "notes": ["The least direct gap is taken within one spin.", "With divalent europium this gap depends on the code: VASP's is usually about 0.3 eV narrower than our DFT code's.", "HSE06's band edges were sought on its k-mesh, at points where the ground state's bands lie at or near their edges, and where its own levels pointed to a narrower gap. So a place that symmetry doesn't fix is usually taken from those bands, and is only rough.", "HSE06 with spin–orbit coupling isn't set up here for magnets.", "Coordinates of k are in the reciprocal axes of the conventional cell.", "The remaining notes are on the crystal's structure and ground state.", "A real form can lie above another if it is made at high pressure or temperature. DFT can also misrank two forms, as r²SCAN puts rutile above anatase, and hcp Co above bcc.", "r²SCAN can make the volume of a compound of divalent Eu 5% too small.", "r²SCAN puts europium's filled 4f states too high, so the real gap may be much wider than r²SCAN's.", "r²SCAN+rVV10 can choose the wrong magnetic order, or give one to a crystal that really has none."], "values": {"band_gap_eV": 1.59, "gap_type": "indirect", "valence_top_at": "near k = (0.33, 0, 0)", "conduction_bottom_at": "Γ", "least_direct_gap_eV": 1.63, "least_direct_gap_at": "Γ", "band_gap_with_spin_orbit_eV": null}, "structure": {"cell": {"a": 6.881, "b": 7.07, "c": 8.227, "beta": 107.81}, "sites": [["Eu", "2a", 0.2247, 0, 0.0562], ["Eu", "2a", 0.2501, 0.9863, 0.5626], ["Ge", "2a", 0.2338, 0.5304, 0.8065], ["Se", "2a", 0.0206, 0.2693, 0.2623], ["Se", "2a", 0.0231, 0.259, 0.7508], ["Se", "2a", 0.4217, 0.5848, 0.0953], ["Se", "2a", 0.4254, 0.5686, 0.6135]], "relaxed_in": "r²SCAN+rVV10", "starting_structure": "a measured one from the Crystallography Open Database"}, "ground_state": {"method": "r²SCAN+rVV10", "program": "our DFT code", "energy_above_hull_meV_per_atom": 23, "band_gap_eV": 0.1, "magnetic_order": "ferromagnetic"}, "notes_on_the_results": {"notes": ["Both edges belong to the majority spin.", "The remaining notes are on the crystal's structure and ground state.", "Another structure of this formula, one built by analogy with a form of Sr₂GeSe₄, in space group Ama2, lies 10 meV per atom below the crystal."]}, "run_times": {"this_property": ["Our DFT code, HSE06 single point with band energies (14 atoms, 3×3×3 k-mesh, bands at 9 k-points, spin-polarised): 3.3 min on 16 vCPUs (AMD EPYC)."]}}